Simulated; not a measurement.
{"formula": "InCrF4", "space_group": "C2/c", "property": "dielectric response", "method": {"name": "r²SCAN+U (U = 1 eV on Cr) finite displacements for the vibrations and the Born charges, by forces and Berry phases, and PBEsol+U (U = 2.8 eV on Cr) perturbation theory for the electronic permittivity, at 0 K, in its magnetic order", "program": "dft", "known_error": "In our tests on magnetic insulators, nearly all with a U, PBEsol's electronic permittivity on its own structures was typically 17% above the measured one (17 crystals, whose mean errors ran from 5 to 40%), and in CrN, where it stood in as it does here, both permittivities were about 35% above those of one measured film."}, "notes": ["The indices and the reflectance, at normal incidence, hold well below the gap and above the vibrations, and the polarisability is by Clausius and Mossotti's relation. A single permittivity is a mean over directions, and the single index and the reflectance follow from the mean electronic permittivity. The principal indices are listed lowest first, and the birefringence is their spread.", "Tensors have x along a and y in the plane of a and b, and a Born tensor is that of the atom at its site's listed position, with a row for each direction of the field. An element's sites are numbered in the structure's order.", "The listed frequencies are harmonic, at Γ and transverse, with each degenerate set given once. Stability away from Γ wasn't calculated.", "The remaining notes are on the crystal's structure and ground state.", "In our tests on five chlorides and bromides, the gap in r²SCAN with a U was up to 1.5 eV too narrow. We have tested no fluoride, whose gap may be several eV too narrow.", "r²SCAN+U can choose the wrong magnetic order, or give one to a crystal that really has none."], "caution": "Some of these results are doubtful; see the notes after them.", "values": {"static_permittivity": null, "electronic_permittivity": 4.23, "ionic_permittivity": null, "refractive_index": 2.06, "principal_refractive_indices": [1.967, 2.075, 2.124], "birefringence": 0.157, "reflectance_below_the_gap": 0.12, "electronic_polarisability_Å3_per_formula_unit": 10.6, "static_permittivity_tensor": null, "electronic_permittivity_tensor": [[3.93, 0, -0.18], [0, 4.31, 0], [-0.18, 0, 4.46]], "born_charges_e": [{"site": "In", "mean": 2.04, "tensor": [[2.09, 0, -0.09], [0, 2.33, 0], [-0.12, 0, 1.68]]}, {"site": "Cr", "mean": 3.59, "tensor": [[3.97, -0.05, 0.04], [-0.15, 3.37, 0.33], [-0.02, 0, 3.43]]}, {"site": "F1", "mean": -1.54, "tensor": [[-2.12, 0.48, -0.11], [0.64, -1.49, 0.38], [-0.07, 0.46, -1.02]]}, {"site": "F2", "mean": -1.27, "tensor": [[-0.91, 0.24, 0.14], [0.23, -1.37, -0.76], [0.14, -0.76, -1.54]]}], "infrared_active_frequencies_cm-1": [24, 74, 103, 173, 187, 192, 207, 221, 252, 270, 289, 292, 426, 433, 501, 505, 509, 511], "permittivity_that_each_adds": null, "other_optical_frequencies_cm-1": [44, 77, 85, 103, 136, 150, 172, 192, 259, 284, 302, 431, 488, 504, 602], "highest_polar_longitudinal_frequency_cm-1": 616}, "structure": {"cell": {"a": 13.374, "b": 5.002, "c": 5.362, "beta": 107.07}, "sites": [["In", "4e", 0, 0.2323, 0.25], ["Cr", "4c", 0.25, 0.25, 0], ["F", "8f", 0.1119, 0.3842, 0.9264], ["F", "8f", 0.2099, 0.05, 0.6774]], "relaxed_in": "r²SCAN+U (U = 1 eV on Cr)", "starting_structure": "a calculated one from the Alexandria database"}, "ground_state": {"method": "r²SCAN+U", "program": "dft", "energy_above_hull_meV_per_atom": 0, "magnetic_order": "antiferromagnetic"}, "notes_on_the_results": {"notes": ["Perturbation theory here doesn't take r²SCAN with spin, so the electronic permittivity is PBEsol+U's, on the same structure. HSE06 gave no electronic permittivity. The response to a field didn't converge with the k-points of our usual mesh, and no finer one was run. So PBEsol stood in for HSE06, with a U of 2.8 eV on Cr. In our tests PBEsol+U's value was 8 to 34% above HSE06's in seven magnets, and 81% in one with a narrow gap, so it doesn't compare well with another crystal's in HSE06.", "The static permittivity is too unsure to count as a result. It rests on a polar vibration so soft, at 24 cm⁻¹, that a small error in the forces would change it by more than a fifth. As calculated, the static permittivity would be 15.5 along b, and from 11.3 to 62.2 in the plane of a and c, with a mean of 29.7. The polar vibrations' mean frequency, weighted by what each adds and taken over inverse squares, is only roughly 29 cm⁻¹.", "The lowest optical vibration's kinetic energy is 53% In, 29% F and 18% Cr, and the highest one's 100% F.", "With so narrow a gap the electronic permittivity can be far off.", "The structure's symmetry forbids piezoelectricity.", "For comparison, the crystal was relaxed again and calculated wholly in PBEsol, with a U of 2.8 eV on Cr. Its volume there is 0.9% smaller. Its gap on the k-mesh is then 0.93 eV. That gives a mean electronic permittivity of 4.32 and a static one of 21.2, with the lowest vibration at 32 cm⁻¹. That relaxation, and any run in PBEsol with phonons or Berry phases, count in this record's times, but not in its values.", "A separate calculation in HSE06, on the structure that is given, and free to go on to a finer k-mesh, gave a mean electronic permittivity of 3.65."]}, "run_times": {"this_property": ["r²SCAN+U finite-difference Γ-point phonons with their ground state, 2 runs (12 atoms, spin-polarised): 5.4 min (120 k-points) and 19 min (540 k-points) on 16 vCPUs (AMD EPYC).", "r²SCAN+U single point with Berry-phase polarisation, 19 runs (12 atoms, 448 k-points, spin-polarised): 30 to 53 s each on 16 vCPUs (AMD EPYC), summing to 15 min.", "HSE06 single point (12 atoms, 48 k-points, spin-polarised): 30 s on 16 vCPUs (AMD EPYC).", "HSE06 DFPT permittivity and Born charges with their ground state (12 atoms, 48 k-points, spin-polarised): 20 min on 32 vCPUs (AMD EPYC).", "PBEsol+U single point (12 atoms, 60 k-points, spin-polarised): 11 s on 4 vCPUs (AMD EPYC).", "PBEsol+U single point, 2 runs (12 atoms, spin-polarised): 15 s (243 k-points) and 19 s (256 k-points) on 16 vCPUs (AMD EPYC).", "PBEsol+U single point with band energies, 7 runs (12 atoms, 243 k-points, spin-polarised): from 12 s (bands at 7 k-points) to 33 s (bands at 424 k-points) on 16 vCPUs (AMD EPYC), summing to 2.1 min.", "PBEsol+U DFPT permittivity and Born charges with their ground state (12 atoms, 120 k-points, further k-points of its own for the field's response, spin-polarised): 75 s on 16 vCPUs (AMD EPYC).", "PBEsol+U relaxation, 3 runs (12 atoms, spin-polarised): from 12 s (120 k-points, 2 steps) to 20 s (243 k-points, 2 steps) on 16 vCPUs (AMD EPYC), summing to 46 s.", "PBEsol+U DFPT Γ-point phonons, permittivity and Born charges with their ground state (12 atoms, 147 k-points, further k-points of its own for the field's response, spin-polarised): 2.5 min on 16 vCPUs (AMD EPYC).", "PBEsol+U DFPT Γ-point phonons with their ground state (12 atoms, 540 k-points, spin-polarised): 4.7 min on 16 vCPUs (AMD EPYC).", "Together these used 24 vCPU-hours."]}}